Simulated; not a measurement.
{"formula": "ZrMn6Ge6", "space_group": "P6/mmm", "property": "dilute substitutional solute", "of": {"solute": "P"}, "method": {"name": "r²SCAN supercell, relaxed in a fixed cell and corrected for its strain", "program": "dft", "known_error": "In pure non-magnetic metals, plain r²SCAN missed 22 measured heats of solution by 0.13 eV on average and up to 0.5, 32 changes of volume by 0.6 Å³ and up to 3.8, with transition metals' the worst, and 18 bindings with a vacancy by 0.07 eV and up to 0.2, and all three heats at saturation were 0.3 to 0.7 eV too high; no compound was checked; no magnet was checked in this functional."}, "notes": ["One atom of P took the place of one of Ge or Mn or Zr in an antiferromagnetic supercell of 104 atoms that repeats every 10.2 Å, and the atoms were relaxed in the fixed cell. Each of five unlike sites was calculated.", "An element's sites are numbered in the order in which the structure lists them.", "The remaining notes are on the crystal's structure and ground state.", "r²SCAN can give a metal moments that are too large, or that the real one lacks, and can choose the wrong order."], "values": {"replaces": "Ge", "site": ["Ge", "2c", "1/3", "2/3", 0], "heat_of_solution_from_its_element_eV": -0.63, "chemical_potential_of_the_replaced_atom_for_that_heat_from_its_element_eV": 0.0, "heat_of_solution_at_saturation_eV": 0.6, "change_of_volume_Å3_per_solute_atom": -3.6}, "structure": {"cell": {"a": 5.104, "c": 8.147}, "sites": [["Zr", "1a", 0, 0, 0], ["Mn", "6i", 0.5, 0, 0.2499], ["Ge", "2c", "1/3", "2/3", 0], ["Ge", "2d", "1/3", "2/3", 0.5], ["Ge", "2e", 0, 0, 0.3393]], "relaxed_in": "r²SCAN", "starting_structure": "a measured one from the Crystallography Open Database"}, "ground_state": {"method": "r²SCAN", "program": "dft", "energy_above_hull_meV_per_atom": 4, "magnetic_order": "antiferromagnetic"}, "notes_on_the_results": {"notes": ["Its heat of solution on Ge1 is −0.63 eV, counted from black P (space group Cmce; measured enthalpies usually start from red P or else from white P, which lies higher), so dissolving it gives off heat. That is for the growth of the host that favours the solute most, with a chemical potential, counted from the element at 0 K, of 0.00 eV for Ge, in equilibrium with elemental Ge. The heat would be −0.33 eV on Ge3, −0.32 eV on Ge2, 1.74 eV on Mn and 2.23 eV on Zr, in the growth that favours each. At saturation the heat on Ge1 is 0.60 eV, with chemical potentials, counted from the elements at 0 K, of −1.24 eV for P and 0.00 eV for Ge, in equilibrium with elemental Ge, solid ZrGe₂ from the Materials Project and solid ZrP from the Materials Project. The higher the heat at saturation, the less dissolves.", "With the P on Ge1, relaxing moves the nearest atoms: 6 Mn by 0.06 Å inwards; 3 Zr by 0.06 Å inwards; 3 Ge by 0.06 Å outwards. The P stays on the site, and as nearest neighbours has 6 Mn at 2.45 Å, 3 Zr at 2.89 Å and 3 Ge at 3.00 Å. By the cell's stress and the host's bulk modulus, each atom of P would shrink the crystal by 3.6 Å³, or 26% of a mean atom's volume. The P has next to no moment.", "On Ge3 the P would change the volume by −1.6 Å³, has a moment of 0.16 μB, and has 6 Mn at 2.59 Å, 1 Zr at 2.63 Å and 1 Ge at 2.76 Å. On Ge2 it would change the volume by −2.2 Å³, has a moment of 0.15 μB, and has 6 Mn at 2.45 Å and 3 Ge at 3.02 Å. On Mn it would change the volume by +8.6 Å³, has next to no moment, and has 4 Mn at 2.26 to 2.69 Å, 6 Ge at 2.49 to 3.24 Å and 1 Zr at 2.87 Å. On Zr it would change the volume by +4.2 Å³, ends 0.87 Å off the site, has next to no moment, and has 3 Mn at 2.42 to 2.80 Å and 3 Ge at 2.49 to 2.57 Å.", "No site between the atoms was calculated. Each cell was relaxed again after the P had been pushed 0.3 Å off its place, so that no symmetry could hold it. That lowered the cell's energy by 0.08 eV for the lone P on Mn and 0.63 eV for the lone P on Zr, and the results above are for those forms. A lower form may still have been missed. Zero-point motion and the entropy of vibrations are left out."]}, "run_times": {"this_property": ["Choice of a supercell: 2 s on 16 vCPUs (AMD EPYC).", "r²SCAN single point, 8 runs (spin-polarised): from 44 s (26 atoms, 576 k-points) to 11 min (104 atoms, 144 k-points) on 16 vCPUs (AMD EPYC), summing to 46 min.", "r²SCAN single point, 2 runs (104 atoms, 144 k-points, spin-polarised): 17 to 24 min each on 32 vCPUs (Intel Xeon).", "r²SCAN relaxation in a fixed cell, 17 runs (104 atoms, 18 k-points, spin-polarised): from 2.1 min (4 steps) to 13 min (8 steps) on 16 vCPUs, summing to 92 min.", "Together these used 59 vCPU-hours.", "Its runs, timed or not, include those on the perfect crystal, but not any shared ones behind its elements' energies and its competing phases."]}}